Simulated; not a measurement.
{"formula": "Mg3RhIn4", "space_group": "I4/mmm", "property": "orbital make-up of the electronic states", "method": {"name": "r²SCAN, with Löwdin's projections of the states", "program": "our DFT code", "known_error": "In our tests on 61 crystals, our DFT code and VASP agreed within 0.05 eV on a centre and 1 point on a share nine times in ten, but another choice of orbitals often changes a share by 10 to 60% of itself, and typically moves a centre by 0.1 eV, or by 0.3 for an early metal's d and 0.7 for a metal's p."}, "notes": ["Our DFT code projects the states on free atoms' orbitals, made orthogonal by Löwdin's method, and our own script averages over energy, so counts and shares are approximate.", "A shell's centre is the mean energy of the middle 80% of its filled states, over all its element's atoms, and its marks are the means around their 10% and 90% points. Its count includes its share of the bonds, so a formally empty shell has one too.", "Energies are from the Fermi level, and states are counted down to −12 eV, or −17 for In 5s and In 5p. A shell may have gaps between its marks, so its centre is a mean and needn't be a level. Weight in a distant band can pull a mark far out, and the centre too.", "Densities of states are of both spins, and are converged to about 5%, except beside narrow peaks and in dips. Those at the Fermi level are averaged over about 0.1 eV, so beside a steep edge they take in its tail.", "The rest of the states lies in shells that aren't named, such as most elements' outer s, or in no orbital, as between the atoms. Most metals' empty p shells aren't projected on, so their neighbours' counts and shares take in part of that weight.", "These states are calculated without spin–orbit coupling, which would split In 5p."], "structure": {"cell": {"a": 4.33, "c": 17.362}, "sites": [["Mg", "2a", 0, 0, 0], ["Mg", "4e", 0, 0, 0.2462], ["Rh", "2b", 0, 0, 0.5], ["In", "8g", 0, 0.5, 0.1162]], "relaxed_in": "r²SCAN", "starting_structure": "a calculated one from the Alexandria database"}, "values": {"filled_shells": {"Rh 4d": {"electrons_per_atom": 8.6, "centre_eV": -2.03, "lower_mark_eV": -3.6, "upper_mark_eV": -0.9}, "In 5s": {"electrons_per_atom": 1.3, "centre_eV": -5.88, "lower_mark_eV": -8.9, "upper_mark_eV": -1.5}, "In 5p": {"electrons_per_atom": 2.6, "centre_eV": -3.32, "lower_mark_eV": -7.3, "upper_mark_eV": -0.7}}, "states_at_the_fermi_level_per_eV_per_atom": 0.37, "mean_states_per_eV_per_atom_in_ranges_from_the_fermi_level": {"−1.5 to 0 eV": 0.53, "−0.3 to 0 eV": 0.34, "0 to 0.3 eV": 0.36, "0 to 1.5 eV": 0.35}, "shares_at_the_fermi_level_percent": {"In 5p": 49, "Rh 4d": 20, "In 5s": 13, "the rest": 18}, "states_at_the_fermi_level_per_eV_per_atom_of_its_element": {"Rh 4d": 0.58, "In 5s": 0.099, "In 5p": 0.36}}, "ground_state": {"method": "r²SCAN", "program": "our DFT code", "energy_above_hull_meV_per_atom": 97, "magnetic_order": "none"}, "notes_on_the_results": {"notes": ["Within 1.5 eV of the Fermi level the density of states, per eV and atom and averaged over about 0.1 eV, is highest (0.86) at −1.35 eV. It stays above half of that from −1.78 to −0.53 eV, which reaches beyond those 1.5 eV. Within 1.5 eV of the Fermi level it is lowest (0.30) at +1.10 eV."]}, "run_times": {"this_property": ["Our DFT code, r²SCAN single point with density of states (8 atoms, 9×9×9 k-mesh, 16×16×16 k-mesh for the density of states): 29 s on 16 vCPUs (Intel Xeon)."]}}